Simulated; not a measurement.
{"formula": "SrZnGe2O6", "space_group": "C2/c", "property": "lattice thermal conductivity", "of": {"temperature_K": 300}, "method": {"name": "harmonic phonons by finite displacements in r²SCAN", "program": "Our DFT code for the forces and phonopy 4.13 for the interpolation, with our own scripts for the force constants and sums", "known_error": "In our tests of r²SCAN, 11 of 136 crystals with a measured structure had an imaginary mode, and in 7 crystals whose lowest mode was at 20i to 73i cm⁻¹, VASP's lay within 9 cm⁻¹ of it."}, "notes": ["The remaining notes are on the crystal's structure and ground state.", "The gap in r²SCAN is typically 20 to 30% too narrow, by our tests."], "caution": "Some of these results are doubtful; see the notes after them.", "structure": {"cell": {"a": 10.23, "b": 10.454, "c": 5.773, "beta": 110.64}, "sites": [["Sr", "4e", 0, 0.1131, 0.25], ["Zn", "4e", 0, 0.7703, 0.25], ["Ge", "8f", 0.1912, 0.4209, 0.1859], ["O", "8f", 0.1077, 0.278, 0.077], ["O", "8f", 0.1265, 0.0899, 0.697], ["O", "8f", 0.1441, 0.4628, 0.4464]], "relaxed_in": "r²SCAN", "starting_structure": "a calculated one from the Alexandria database"}, "values": {"conductivity_W_per_m_K": null}, "ground_state": {"method": "r²SCAN", "program": "our DFT code", "energy_above_hull_meV_per_atom": 67, "magnetic_order": "none"}, "notes_on_the_results": {"notes": ["No conductivity was calculated, since the Boltzmann equation needs every phonon to be real.", "There are imaginary modes at 1 of the 6 wavevectors that were calculated. The lowest calculated mode is 18i cm⁻¹ at Γ. It has 61% of its kinetic energy on Sr, 23% on O and 15% on Ge. Sr moves furthest. So the crystal would probably distort at 0 K, unless zero-point motion prevents it. Heat can make such a structure stable, which harmonic phonons can't show."]}, "run_times": {"this_property": ["Our DFT code, r²SCAN single point (20 atoms, 4×4×4 k-mesh): 24 s on 4 vCPUs (AMD EPYC).", "Our DFT code, r²SCAN single point, 140 runs: from 9 s (20 atoms, 4×4×4 k-mesh) to 35 s (40 atoms, 32 k-points) on 16 vCPUs (AMD EPYC), summing to 48 min.", "Our DFT code, r²SCAN DFPT permittivity and Born charges with their ground state (20 atoms, 36 k-points, further k-points of its own for the field's response): 28 s on 16 vCPUs (AMD EPYC).", "phonopy, phonon spectrum and thermal properties from given force constants (20 atoms): 7 s on 4 vCPUs (AMD EPYC).", "phonopy, phonon density of states from given force constants (20 atoms): 4 s on 4 vCPUs (AMD EPYC).", "Together these used 13 vCPU-hours."]}}